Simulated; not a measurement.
{"formula": "BaIn2Ge2", "space_group": "Pnma", "property": "plasma frequency and Fermi velocity", "method": {"name": "r²SCAN", "program": "The DFT code and BoltzTraP2 26.3.1", "known_error": "In our tests on 28 metals, its plasma frequencies missed the measured ones by 13% in the median and were mostly too high, most of all in the magnets Fe and FeSn, at 1.7 and 2.6 times the measured."}, "notes": ["BoltzTraP2 interpolated the bands from 1170 irreducible k-points. The sums over the Fermi surface are at 300 K, without spin–orbit coupling. The plasma frequency is Drude's, unscreened. All electrons are taken to have one mean free path λ, which isn't calculated. Correlations that make electrons heavier are left out."], "caution": "Some of these results are doubtful; see the notes after them.", "values": {"plasma_frequency_eV": 1.15, "rms_fermi_velocity_1e5_m_per_s": 4.18, "resistivity_times_mean_free_path_1e-16_ohm_m2": 170, "lowest_plasma_frequency_eV": 0.87, "highest_plasma_frequency_eV": 1.43, "resistivity_times_mean_free_path_along_best_axis_1e-16_ohm_m2": 114, "resistivity_times_mean_free_path_along_worst_axis_1e-16_ohm_m2": 276}, "structure": {"cell": {"a": 10.835, "b": 4.542, "c": 11.555}, "sites": [["Ba", "4c", 0.2479, 0.25, 0.1713], ["In", "4c", 0.3917, 0.25, 0.4482], ["In", "4c", 0.4538, 0.25, 0.8758], ["Ge", "4c", 0.0226, 0.25, 0.8459], ["Ge", "4c", 0.1433, 0.25, 0.4626]], "relaxed_in": "r²SCAN", "starting_structure": "a guess, made by putting other elements into another crystal's structure, and relaxing or resizing it with learned potentials"}, "ground_state": {"method": "r²SCAN", "program": "dft", "energy_above_hull_meV_per_atom": 8, "magnetic_order": "none"}, "notes_on_the_results": {"notes": ["The plasma frequency is 1.43 eV along b, 1.08 along a and 0.87 along c, with a root mean square of 1.15. On their own k-mesh, these sums have 0.083 states per eV and atom at the Fermi level.", "The resistivity times λ is 114 × 10⁻¹⁶ Ω m² along b, 191 along a and 276 along c, with a harmonic mean of 170.", "In this method it has few carriers, whose number rests on a slight overlap of the bands, so these figures are only rough.", "The remaining notes are on the crystal's structure and ground state.", "Another structure of this formula, one from Alexandria in space group P-3m1, lies 8 meV per atom below the crystal."]}, "run_times": {"this_property": ["r²SCAN single point with band energies, 9 runs (20 atoms, 84 k-points): from 24 s (bands at 32 k-points) to 3.2 min (bands at 1,170 k-points) on 16 vCPUs (Intel Xeon), summing to 12 min.", "BoltzTraP2, band interpolation and Boltzmann transport, 5 runs (20 atoms): from 3 s (7 bands, 32 irreducible k-points) to 8 s (8 bands, 1,170 irreducible k-points) on 4 vCPUs (AMD EPYC), summing to 20 s.", "Together these used 3.3 vCPU-hours."]}}